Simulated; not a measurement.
{"formula": "Co5As2", "space_group": "P6_3cm", "property": "orbital make-up of the electronic states", "method": {"name": "r²SCAN, with Löwdin's projections of the states", "program": "our DFT code", "known_error": "In our tests on 61 crystals, our DFT code and VASP agreed within 0.05 eV on a centre and 1 point on a share nine times in ten, but another choice of orbitals often changes a share by 10 to 60% of itself, and typically moves a centre by 0.1 eV, or by 0.3 for an early metal's d and 0.7 for a metal's p."}, "notes": ["Our DFT code projects the states on free atoms' orbitals, made orthogonal by Löwdin's method, and our own script averages over energy, so counts and shares are approximate.", "A shell's centre is the mean energy of the middle 80% of its filled states, over all its element's atoms, and its marks are the means around their 10% and 90% points. Its count includes its share of the bonds, so a formally empty shell has one too.", "Energies are from the Fermi level, and states are counted down to −12 eV, or −17 for As 4s and As 4p. A shell may have gaps between its marks, so its centre is a mean and needn't be a level. Weight in a distant band can pull a mark far out, and the centre too.", "Densities of states are of both spins, and are converged to about 5%, except beside narrow peaks and in dips. Those at the Fermi level are averaged over about 0.1 eV, so beside a steep edge they take in its tail.", "The rest of the states lies in shells that aren't named, such as most elements' outer s, or in no orbital, as between the atoms. Most metals' empty p shells aren't projected on, so their neighbours' counts and shares take in part of that weight.", "The remaining notes are on the crystal's structure and ground state.", "r²SCAN puts the magnetic metals Cr, Fe and Co too low in energy beside many of their compounds, so one that has been made can seem unstable, most of all where that element is among its competing phases.", "r²SCAN can give a metal moments that are too large, or that the real one lacks, and can choose the wrong order."], "values": {"filled_shells": {"Co 3d": {"electrons_per_atom": 7.9, "centre_eV": -2.05, "lower_mark_eV": -4.5, "upper_mark_eV": -0.5}, "As 4s": {"electrons_per_atom": 1.6, "centre_eV": -12.86, "lower_mark_eV": -13.9, "upper_mark_eV": -8.1}, "As 4p": {"electrons_per_atom": 3.8, "centre_eV": -5.53, "lower_mark_eV": -7.5, "upper_mark_eV": -2.4}}, "states_at_the_fermi_level_per_eV_per_atom": 0.65, "mean_states_per_eV_per_atom_in_ranges_from_the_fermi_level": {"−1.5 to 0 eV": 1.55, "−0.3 to 0 eV": 1.06, "0 to 0.3 eV": 0.33, "0 to 1.5 eV": 0.68}, "shares_at_the_fermi_level_percent": {"Co 3d": 85, "As 4p": 8, "As 4s": 1, "the rest": 5}, "states_at_the_fermi_level_per_eV_per_atom_of_its_element": {"Co 3d": 0.77, "As 4s": 0.031, "As 4p": 0.18}}, "structure": {"cell": {"a": 6.76, "c": 12.276}, "sites": [["Co", "2a", 0, 0, 0], ["Co", "4b", "1/3", "2/3", 0.1378], ["Co", "6c", 0.2717, 0, 0.1706], ["Co", "6c", 0.3133, 0, 0.3741], ["Co", "6c", 0.3669, 0, 0.9738], ["Co", "6c", 0.362, 0, 0.7675], ["As", "2a", 0, 0, 0.3049], ["As", "4b", "1/3", "2/3", 0.3346], ["As", "6c", 0.3311, 0, 0.5677]], "relaxed_in": "r²SCAN", "starting_structure": "a calculated one from the Materials Project"}, "ground_state": {"method": "r²SCAN", "program": "our DFT code", "energy_above_hull_meV_per_atom": 134, "magnetic_order": "ferromagnetic"}, "notes_on_the_results": {"notes": ["Within 1.5 eV of the Fermi level the density of states, per eV and atom and averaged over about 0.1 eV, is highest (2.07) at −1.20 eV. It stays above half of that from −2.83 to −0.12 eV, which reaches beyond those 1.5 eV. Within 1.5 eV of the Fermi level it is lowest (0.24) at +0.15 eV."]}, "run_times": {"this_property": ["Our DFT code, r²SCAN single point with density of states (42 atoms, 108 k-points, 726-point k-mesh for the density of states, spin-polarised): 17 min on 16 vCPUs (AMD EPYC)."]}}